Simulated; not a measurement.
{"step": "cyclo[C(CH2CH3)CH2CHCHCHCH]* → PhEt* + H*", "abbreviations": {"PhEt": "ethylbenzene, C8H10"}, "face": "Mo(321)", "about": "Part of a network of reactions for the thermal atomic layer deposition of Mo on itself. The slab was cut from the crystal at rev-vdW-DF2's lattice (a = 3.149 Å), and is 8.2 Å thick, with its lowest 45% of atoms held. It has narrow (110) terraces, between close-packed steps. In rev-vdW-DF2's tests of this slab with Cl, CO and an adatom, a finer k-mesh than the energies' moved an energy of adsorption by up to 0.02 eV (0.9%), a wider cell (where the site was the same) by 0.010 eV (0.5%), and more held layers by 0.007 eV (0.4%), where the percentages are of those energies' mean size.", "method": "Plane-wave PAW DFT in our DFT code. rev-vdW-DF2 made the structures and vibrations, from starts that learned potentials proposed, and r²SCAN+rVV10, optB88-vdW and RPBE are single points on those structures. optB88-vdW is close kin to rev-vdW-DF2, so their agreement shows little, and RPBE has no dispersion, so it binds large fragments too weakly. A star marks what is adsorbed. Each fragment is alone in its cell on a clean face, where a film that grows is crowded and rough. Energies are electronic, with no zero-point energy unless they say so. The slab is Mo66, with its lowest 30 atoms held, in a cell of 1.11 nm² by 25 Å, with a dipole correction. Its k-mesh is 2×2 shifted for structures and 3×3 for energies, which are extrapolated from a Gaussian smearing of 0.2 eV. Each energy had a search for lower electronic states. rev-vdW-DF2's also tested for a magnet, and the other methods have spin only where it found one. Wavenumbers are with the slab held still, so by the reduced mass the stretch of a bond to one of its atoms is too low, by up to about half where that atom is much the lighter. Reactants and products are each at their lowest found, and apart, from runs that aren't among those timed here. Atoms count as bonded within 1.22 times the sum of their covalent radii plus 0.1 Å, and hollows of different stacking aren't told apart.", "search": "The learned potential PET-MAD began 18 scans and 40 guesses with the bonds half made, and refined the lowest, which it also tried at 24 other places. Another learned potential climbed from 32 copies of the lowest tops. DFT tried 4 of the lowest paths, and a lower one may exist. Moves between sites and conformers are taken to be faster than the step. One calculator jumped between all these structures, which is the likely cause of any warning on its trajectory's energy.", "known_errors": ["Against 15 barriers of small molecules on Ru, Rh, Ir and NiAl, derived from measurements (three are those of functionals that match molecular beams, one of them RPBE), the mean absolute error was 0.41 eV (46% of the mean size) in rev-vdW-DF2, 0.50 (55%) in r²SCAN+rVV10, 0.35 (39%) in optB88-vdW and 0.16 (18%) in RPBE. On average rev-vdW-DF2 put the 7 from the gas 0.56 eV (77%) too low, the 5 splittings on the surface 0.29 eV (31%) too low and the 3 recombinations 0.28 eV (22%) too high. In rev-vdW-DF2, 29 differences between them of over 0.2 eV (0.87 on average) were 58% off, and 86% had the right sign. So rev-vdW-DF2 missed our pass mark (0.2 eV and 25%, with differences under 50% off and 85% right in sign). RPBE met it. Trends between faces are barely tested. No measured case had a halogen, a precursor or a large ligand, or was on Mo or a silicide.", "A random 162 steps were searched again on PET-MAD alone, about three times as hard and from another seed. In rev-vdW-DF2 its top was over 0.1 eV lower (about 14% of a typical barrier) in 24, and that much higher in 11. Only 10 of the lower ones were converged saddles that lead to the products, and those were at most 0.5 eV lower.", "As a test of the program alone, VASP made r²SCAN+rVV10 single points on the same structures for 1099 steps of smaller fragments without spin. Its barriers differed from our DFT code's by a mean 0.004 eV (0.6% of their mean size), and by at most 0.03."], "outcome": "The top is a saddle that was converged on DFT's forces, with a negative curvature along its mode. DFT relaxations from its two sides gave the structures before and after it. Those could stop at 0.05 eV/Å, so either may be a shelf and no true minimum.", "top_above_the_reactants_eV": {"rev-vdW-DF2": 0.24, "r²SCAN+rVV10": 0.29, "optB88-vdW": 0.25, "RPBE": 0.28, "range": "0.05 eV, 19% of their mean size (0.05 eV without RPBE)"}, "reaction_energy_eV": {"rev-vdW-DF2": -0.77, "r²SCAN+rVV10": -0.84, "optB88-vdW": -0.75, "RPBE": -0.74, "range": "0.10 eV, 13% of their mean size (0.09 eV without RPBE)", "signs": "agree"}, "rates": {"about": "By transition-state theory, at kT/h over the highest in free energy of the top and the two sides, with no tunnelling, diffusion or count of equivalent paths. Where two fragments meet, a constant is per site, and is to be multiplied by both coverages. The adsorbate's atoms vibrate harmonically on a rigid slab, with imaginary modes and those under 50 cm⁻¹ raised to that, which understates the entropy of what is loosely bound.", "°C": [200, 300, 400], "forward": {"rev-vdW-DF2_zero_point_change_to_the_top_eV": -0.08, "rev-vdW-DF2_prefactor_over_the_top_at_300_°C_per_s": "1.9e+13", "log10_rate_constant_per_s": {"rev-vdW-DF2": [11.5, 11.9, 12.2], "r²SCAN+rVV10": [10.9, 11.4, 11.8], "optB88-vdW": [11.4, 11.8, 12.1], "RPBE": [11.1, 11.5, 11.9], "range": [0.6, 0.5, 0.4], "range_without_RPBE": [0.6, 0.5, 0.4]}}, "backward": {"rev-vdW-DF2_zero_point_change_to_the_top_eV": 0.02, "rev-vdW-DF2_prefactor_over_the_top_at_300_°C_per_s": "8.1e+12", "log10_rate_constant_per_s": {"rev-vdW-DF2": [1.9, 3.9, 5.2], "r²SCAN+rVV10": [0.6, 2.8, 4.3], "optB88-vdW": [2.0, 3.9, 5.3], "RPBE": [1.8, 3.7, 5.1], "range": [1.4, 1.1, 1.0], "range_without_RPBE": [1.4, 1.1, 1.0]}}}, "in_rev-vdW-DF2": {"apart": {"cyclo[C(CH2CH3)CH2CHCHCHCH]*": "C to 1 Mo (×4); H to 1 Mo; C to 2 Mo (×2)", "PhEt*": "C to 1 Mo (×3); H to 1 Mo; C to 2 Mo (×4)", "H*": "H to 2 Mo"}, "along_the_path": {"before": {"eV_against_the_top_on_the_structures_mesh": -0.13, "parting_C17–H19_Å": 1.16, "bonded": "C to 2 Mo (×3); C to 1 Mo (×3); H to 1 Mo"}, "top": {"eV_against_the_top_on_the_structures_mesh": 0.0, "parting_C17–H19_Å": 1.45, "bonded": "C to 2 Mo (×3); C to 1 Mo (×3); H to 1 Mo"}, "after": {"eV_against_the_top_on_the_structures_mesh": -0.71, "parting_C17–H19_Å": 2.42, "bonded": "C to 1 Mo (×3); C to 2 Mo (×3); H to 2 Mo"}}, "at_the_top": {"bonds_to_the_slab_Å": {"C8–Mo(s)": [2.46, 2.46], "C9–Mo(s)": [2.2], "C11–Mo(s)": [2.54, 2.58], "C13–Mo(s)": [2.43], "C15–Mo(s)": [2.36, 2.65], "C17–Mo(s)": [2.26], "H19–Mo(s)": [1.83]}, "own_bonds_Å": {"C1–C5": 1.52, "C5–C8": 1.53, "C8–C9": 1.47, "C9–C11": 1.43, "C11–C13": 1.45, "C13–C15": 1.46, "C8–C17": 1.5, "C15–C17": 1.49}, "bader_charge_e": -1.08, "bader_charges_e": {"C1": 0.01, "C5": 0.06, "C8": -0.23, "C9": -0.2, "C11": -0.18, "C13": -0.19, "C15": -0.22, "C17": -0.12}, "work_function_eV": {"clean": 4.45, "with_it": 3.78}, "d_band_centre_of_the_bonded_atoms_when_clean_eV": -0.18, "largest_move_of_a_slab_atom_Å": 0.15, "wavenumbers_cm-1": "920i 59 85 101 103 132 225 239 244 283 342 385 428 491 521 551 621 673 712 741 761 789 797 834 889 924 950 958 1036 1054 1072 1081 1104 1117 1186 1217 1260 1300 1321 1332 1357 1361 1384 1418 1436 1439 1711 2875 2901 2938 2940 2973 2999 3024 3026 3040 3051", "structure_Å": "C1 0.00 0.00 2.80; H2 0.00 0.34 1.75; H3 -1.02 0.14 3.19; H4 0.67 0.67 3.36; C5 0.48 -1.44 2.91; H6 1.52 -1.50 2.57; H7 0.48 -1.74 3.98; C8 -0.32 -2.49 2.14; C9 0.27 -3.84 2.20; H10 1.18 -3.97 2.79; C11 -0.48 -4.99 1.78; H12 -0.08 -5.97 2.04; C13 -1.89 -4.87 1.47; H14 -2.51 -5.76 1.59; C15 -2.54 -3.57 1.61; H16 -3.61 -3.62 1.84; C17 -1.82 -2.43 2.24; H18 -2.20 -2.09 3.21; H19 -2.42 -1.24 1.67; Mo(s) -1.48 -1.64 0.14; Mo(s) 0.59 -3.44 0.06; Mo(s) -0.44 -5.82 -0.66; Mo(s) -2.39 -3.93 -0.71"}}, "run_times": ["a search for a fragment's poses with the learned potential PET-MAD (85 atoms): 577 s on 16 vCPUs (Intel Xeon).", "a search for a step's saddles with the learned potential PET-MAD (85 atoms): 707 s on 16 vCPUs (AMD EPYC).", "rev-vdW-DF2 search for a saddle and its ends in our DFT code, with the learned potential PET-MAD choosing the steps, 2 runs (85 atoms): 837 to 1,087 s each on 16 vCPUs (Intel Xeon).", "rev-vdW-DF2 relaxation of a slab in our DFT code (66 atoms): 29 s on 16 vCPUs (AMD EPYC).", "rev-vdW-DF2 single point on a slab in our DFT code, with a search for lower electronic states, 3 runs (66 to 85 atoms): 16 to 511 s each on 16 vCPUs (AMD EPYC).", "r²SCAN+rVV10 single point on a slab in our DFT code, with a search for lower electronic states, 2 runs (66 to 85 atoms): 117 to 267 s each on 16 vCPUs (AMD EPYC).", "optB88-vdW single point on a slab in our DFT code, with a search for lower electronic states, 2 runs (66 to 85 atoms): 36 to 53 s each on 16 vCPUs (AMD EPYC).", "RPBE single point on a slab in our DFT code, with a search for lower electronic states, 2 runs (66 to 85 atoms): 34 to 455 s each on 16 vCPUs (AMD EPYC, Intel Xeon).", "searches for saddles and their ends with a learned potential, and not DFT (85 atoms): 13 s on one shared H100.", "rev-vdW-DF2 force constants of an adsorbate by finite differences in our DFT code, 4 runs (85 atoms): 364 to 1,056 s each on 16 vCPUs (AMD EPYC, Intel Xeon)."]}